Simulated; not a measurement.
{"layers_of": "OH", "formula": "HO", "series": "Only the coverage changes.", "face": "CoSi₂(111)", "about": "Part of a network of reactions for the thermal atomic layer deposition of CoSi2 on itself. The slab was cut from the crystal at rev-vdW-DF2's lattice (a = 5.349 Å), and is 10.7 Å thick, with its lowest 50% of atoms held and Si outermost. In rev-vdW-DF2 it had the lowest surface energy of 18 endings of 9 low-index faces that aren't polar, each in its smallest cell, at chemical potentials midway between those of the film's equilibria with its two neighbouring solids. In rev-vdW-DF2's tests of this slab with Cl, CO and an adatom, a finer k-mesh than the energies' moved an energy of adsorption by up to 0.02 eV (1.6%), a wider cell (where the site was the same) by 0.01 eV (1.2%), and more held layers by 0.09 eV (7.5%), where the percentages are of those energies' mean size.", "method": "Plane-wave PAW DFT in our DFT code. rev-vdW-DF2 made the structures and vibrations, from starts that learned potentials proposed, and r²SCAN+rVV10, optB88-vdW and RPBE are single points on those structures. optB88-vdW is close kin to rev-vdW-DF2, so their agreement shows little. RPBE has no dispersion, so it binds large fragments too weakly, to the slab and to each other. A star marks what is adsorbed. Energies are electronic, with no zero-point energy unless they say so. PET-MAD ran with D3 dispersion. The slab is Co36Si72, with its lowest 54 atoms held, in a cell of 1.12 nm² by 27.5 Å, with a dipole correction. Its k-mesh is 2×2 shifted for structures and 3×3 shifted for energies, which are extrapolated from a Gaussian smearing of 0.2 eV. Each energy had a search for lower electronic states. rev-vdW-DF2's also tested for a magnet, and the other methods have spin only where it found one. Each layer is the lowest that was found with every copy whole and touching the slab, and with no atom of the slab over about 1.8 Å from its site. It has to repeat with the cell, so an order that doesn't fit is missed. Copies may not come within bonding distance, of about 1.25 single bonds, except by metal, Si or B atoms, or as bare P. Nothing here tests a layer against breaking up, or against a compound of the film.", "known_errors": ["Against 9 binding energies of H, O and small molecules on Ru, Rh and Ir, derived from measurements, the mean absolute error was 0.33 eV (29% of the mean size) in rev-vdW-DF2, 0.49 (43%) in r²SCAN+rVV10, 0.33 (29%) in optB88-vdW and 0.29 (25%) in RPBE. In rev-vdW-DF2, all of them were too strong. RPBE's error is mostly that of NH₃ and two alkanes, which it binds too weakly or not at all. In rev-vdW-DF2, 7 differences between them of over 0.2 eV (0.61 on average) were 25% off, and 100% had the right sign. So rev-vdW-DF2 missed our pass mark (0.2 eV and 25%, with differences under 50% off and 85% right in sign). Trends between faces are barely tested. No measured case had a halogen, a precursor or a large ligand, or was on Mo or a compound.", "Against the 7 densest layers seen in vacuum on Ru and Rh, the mean absolute error was 0.10 of a layer (17% of the mean size) in rev-vdW-DF2, 0.14 (23%) in r²SCAN+rVV10, 0.10 (17%) in optB88-vdW and 0.08 (14%) in RPBE. Ours end where one more molecule binds by under 30 kT, partly at assumed temperatures, and Cl's and Br's were 56% and 31% too dense in rev-vdW-DF2, though slow sticking may limit the measured ones. Against 2 measured falls of binding with coverage on Ru, the mean absolute error was 0.18 eV (41% of the mean size) in rev-vdW-DF2, 0.15 (34%) in r²SCAN+rVV10, 0.18 (40%) in optB88-vdW and 0.07 (16%) in RPBE. So rev-vdW-DF2 met our pass mark (20% in the layers, and 0.2 eV and 50% in the falls). No measured case was of a large ligand, or on Mo or a compound.", "For 42 random fragments and faces, a search twice as long from another seed differed by 0.010 eV a copy on average over 216 counts (4% of their mean change with coverage), and 0.24 at worst, where no atom of the slab had moved by over 0.8 Å. Where one had, it was 0.037 eV a copy on average over 69 counts (11% of their mean change with coverage), and 0.23 at worst.", "In 54 random cases with no spin in the narrower cells, VASP's r²SCAN+rVV10 gave the changes in a copy's mean energy with coverage within 0.011 eV of this program's on average (2.4% of their mean size), and 0.05 eV at worst."], "search": "At each count the learned potential PET-MAD began 80 to 112 relaxations, of ordered and random arrangements and of changes to the lowest. Another learned potential also ranked the lowest, with short anneals. DFT relaxed up to 4 of each count, and a lower one may exist.", "reaction": "H2O(g) → OH* + 0.5 H2(g)", "how_to_read": "A further copy's energy is the mean for those added since the row before. Structures have z from the clean slab's highest atom. Distances between copies leave out H. Only the last listed copy vibrates, with everything else still, and it needn't be a typical one.", "clean_face_in_rev-vdW-DF2": {"sides_Å": [[11.35, 0.0], [-5.67, 9.83]], "repeats_of_its_smallest_cell": 9, "work_function_eV": 5.15, "highest_atoms_Å": "Si 0.03 2.17 -1.44; Si -1.86 5.44 -1.44; Si -3.75 8.72 -1.44; Si 3.81 2.17 -1.44; Si 1.92 5.44 -1.44; Si 0.03 8.72 -1.44; Si 7.59 2.17 -1.44; Si 5.70 5.44 -1.44; Si 3.81 8.72 -1.44; Co 1.92 1.08 -0.68; Co 0.03 4.35 -0.68; Co -1.86 7.63 -0.68; Co 5.70 1.08 -0.68; Co 3.81 4.35 -0.68; Co 1.92 7.63 -0.68; Co 9.48 1.08 -0.68; Co 7.59 4.35 -0.68; Co 5.70 7.63 -0.68; Si 11.37 -0.01 0.00; Si 9.48 3.26 0.00; Si 7.59 6.54 0.00; Si 3.80 -0.01 0.00; Si 1.91 3.26 0.00; Si 0.02 6.54 0.00; Si 7.59 -0.01 0.00; Si 5.70 3.26 0.00; Si 3.80 6.54 0.00"}, "layers": [{"copies": 1, "per_nm²": 0.9, "each_further_copy_eV": {"rev-vdW-DF2": -0.7, "r²SCAN+rVV10": -0.83, "optB88-vdW": -0.76, "RPBE": -0.38, "range": "0.45 eV, 67% of their mean size (0.13 eV without RPBE)", "signs": "agree"}, "in_rev-vdW-DF2": {"copies_by_their_bonds": {"O to 1 Si": 1}, "bonds_to_the_slab_Å": {"O–Si": "1.67"}, "mean_bader_charge_e": -0.79, "work_function_eV": 5.08, "largest_move_of_a_slab_atom_Å": 0.09, "the_last_copy's_wavenumbers_cm-1": "109 124 135 631 792 3672", "structure_Å": "O 7.54 6.58 1.75; H 8.29 6.14 2.19"}}, {"copies": 4, "per_nm²": 3.6, "each_further_copy_eV": {"rev-vdW-DF2": -0.96, "r²SCAN+rVV10": -1.14, "optB88-vdW": -1.02, "RPBE": -0.58, "range": "0.56 eV, 61% of their mean size (0.18 eV without RPBE)", "signs": "agree"}, "mean_of_all_copies_eV": {"rev-vdW-DF2": -0.9, "r²SCAN+rVV10": -1.06, "optB88-vdW": -0.95, "RPBE": -0.53}, "in_rev-vdW-DF2": {"copies_by_their_bonds": {"O to 1 Si": 3, "O to 1 Co and 1 Si": 1}, "bonds_to_the_slab_Å": {"O–Co": "2.17", "O–Si": "1.68 to 1.73"}, "to_the_nearest_other_copy_Å": "2.74 to 3.51", "mean_bader_charge_e": -0.78, "work_function_eV": 4.79, "largest_move_of_a_slab_atom_Å": 0.15, "the_last_copy_is_bonded": "O to 1 Si", "the_last_copy's_wavenumbers_cm-1": "141 189 335 589 857 3626", "structure_Å": "O -2.09 3.47 1.65; H -2.47 2.65 2.03; O 8.56 0.64 1.25; H 9.25 0.07 1.67; O -3.83 6.52 1.65; H -3.30 5.80 2.05; O -0.21 -0.20 1.67; H 0.27 -0.94 2.08"}}, {"copies": 6, "per_nm²": 5.4, "mean_of_all_copies_eV": {"rev-vdW-DF2": -0.94, "r²SCAN+rVV10": -1.15, "optB88-vdW": -0.96, "RPBE": -0.6}, "in_rev-vdW-DF2": {"copies_by_their_bonds": {"O to 1 Si": 6}, "bonds_to_the_slab_Å": {"O–Si": "1.67"}, "to_the_nearest_other_copy_Å": "3.58 to 3.70", "mean_bader_charge_e": -0.8, "work_function_eV": 4.79, "largest_move_of_a_slab_atom_Å": 0.95, "the_last_copy's_wavenumbers_cm-1": "132 146 252 632 852 3637", "structure_Å": "O -2.49 3.77 1.58; H -3.25 3.38 2.05; O 5.10 3.58 1.60; H 4.73 2.75 1.97; O 3.01 7.08 1.59; H 3.34 6.30 2.07; O 6.86 0.36 1.58; H 7.18 -0.48 1.97; O -0.66 6.99 1.58; H -1.08 6.21 2.00; O -2.39 10.25 1.62; H -1.88 9.51 1.99"}}, {"copies": 9, "per_nm²": 8.1, "mean_of_all_copies_eV": {"rev-vdW-DF2": -1.03, "r²SCAN+rVV10": -1.21, "optB88-vdW": -1.08, "RPBE": -0.71}, "in_rev-vdW-DF2": {"copies_by_their_bonds": {"O to 1 Si": 9}, "bonds_to_the_slab_Å": {"O–Si": "1.67"}, "to_the_nearest_other_copy_Å": "3.78", "mean_bader_charge_e": -0.8, "work_function_eV": 4.7, "largest_move_of_a_slab_atom_Å": 0.94, "the_last_copy's_wavenumbers_cm-1": "129 138 263 635 867 3641", "structure_Å": "O 2.53 3.70 1.59; H 3.12 3.07 2.04; O -1.25 3.71 1.59; H -0.66 3.07 2.04; O 8.21 0.43 1.59; H 8.80 -0.20 2.04; O 4.42 0.43 1.59; H 5.02 -0.20 2.04; O -3.14 6.98 1.59; H -2.55 6.35 2.04; O 4.42 6.98 1.59; H 5.02 6.35 2.04; O 0.64 0.43 1.59; H 1.23 -0.20 2.04; O 6.32 3.71 1.59; H 6.91 3.07 2.04; O 0.64 6.98 1.59; H 1.23 6.35 2.04"}}, {"copies": 11, "per_nm²": 9.9, "mean_of_all_copies_eV": {"rev-vdW-DF2": -0.98, "r²SCAN+rVV10": -1.14, "optB88-vdW": -1.03, "RPBE": -0.59}, "in_rev-vdW-DF2": {"copies_by_their_bonds": {"O to 1 Si": 9, "O to 1 Co and 1 Si": 2}, "bonds_to_the_slab_Å": {"O–Co": "2.09", "O–Si": "1.67 to 1.73"}, "to_the_nearest_other_copy_Å": "2.61 to 3.58", "mean_bader_charge_e": -0.79, "work_function_eV": 4.72, "largest_move_of_a_slab_atom_Å": 1.25, "the_last_copy_is_bonded": "O to 1 Co and 1 Si", "the_last_copy's_wavenumbers_cm-1": "218 361 558 680 923 3442", "structure_Å": "O 0.54 0.43 1.59; H 1.20 -0.11 2.06; O 10.11 3.73 1.57; H 10.98 3.55 2.00; O 2.47 3.67 1.58; H 3.05 2.97 1.97; O 0.51 7.04 1.54; H 1.29 6.75 2.05; O 8.46 0.20 1.55; H 9.00 0.88 2.00; O -3.12 6.78 1.57; H -2.54 6.07 1.92; O 3.45 7.45 0.89; H 3.50 8.27 1.45; O 5.57 6.33 1.90; H 6.53 6.57 1.98; O 4.52 1.67 1.90; H 5.23 2.37 1.98; O 6.33 3.68 1.58; H 5.99 4.55 1.91; O -1.26 9.10 0.87; H -0.63 8.72 1.52"}}, {"copies": 13, "per_nm²": 11.7, "mean_of_all_copies_eV": {"rev-vdW-DF2": -1.03, "r²SCAN+rVV10": -1.15, "optB88-vdW": -1.12, "RPBE": -0.64}, "in_rev-vdW-DF2": {"copies_by_their_bonds": {"O to 1 Si": 9, "O to 1 Co and 1 Si": 4}, "bonds_to_the_slab_Å": {"O–Co": "2.09 to 2.15", "O–Si": "1.66 to 1.74"}, "to_the_nearest_other_copy_Å": "2.53 to 2.89", "mean_bader_charge_e": -0.79, "work_function_eV": 4.83, "largest_move_of_a_slab_atom_Å": 1.32, "the_last_copy_is_bonded": "O to 1 Co and 1 Si", "the_last_copy's_wavenumbers_cm-1": "277 350 613 811 1075 3206", "structure_Å": "O 2.17 3.12 1.62; H 1.60 2.45 2.07; O 6.86 2.58 2.18; H 7.06 1.61 2.21; O 7.65 0.04 1.67; H 7.19 -0.78 1.99; O -1.27 7.25 2.60; H -2.24 7.02 2.57; O 3.74 6.53 1.59; H 4.18 5.73 1.95; O -3.86 6.62 1.72; H -4.42 7.42 1.89; O 1.06 7.37 1.34; H 1.68 6.78 1.82; O 3.77 0.10 1.72; H 4.01 -0.73 2.20; O 4.72 3.87 1.24; H 4.00 3.36 1.70; O -1.89 3.24 1.68; H -2.80 3.13 2.07; O 0.00 -1.18 1.24; H -0.80 -1.48 1.73; O 0.04 1.32 2.11; H -0.69 1.99 2.18; O -0.15 5.15 1.32; H -0.82 4.57 1.78"}}, {"copies": 15, "per_nm²": 13.5, "mean_of_all_copies_eV": {"rev-vdW-DF2": -1.07, "r²SCAN+rVV10": -1.2, "optB88-vdW": -1.16, "RPBE": -0.65}, "in_rev-vdW-DF2": {"copies_by_their_bonds": {"O to 1 Si": 9, "O to 1 Co and 1 Si": 6}, "bonds_to_the_slab_Å": {"O–Co": "2.10 to 2.13", "O–Si": "1.68 to 1.73"}, "to_the_nearest_other_copy_Å": "2.52 to 2.67", "mean_bader_charge_e": -0.79, "work_function_eV": 4.57, "largest_move_of_a_slab_atom_Å": 1.28, "the_last_copy_is_bonded": "O to 1 Si", "the_last_copy's_wavenumbers_cm-1": "231 269 552 673 980 3386", "structure_Å": "O -1.31 7.24 2.54; H -1.59 8.19 2.51; O 1.02 0.85 1.28; H 1.65 0.27 1.76; O 5.40 1.92 1.28; H 6.22 1.65 1.76; O 7.55 6.45 1.65; H 8.38 6.68 2.15; O 1.83 9.98 1.63; H 1.42 9.13 1.91; O 5.48 8.47 1.28; H 4.83 7.87 1.73; O 2.00 3.28 1.65; H 1.47 2.51 1.94; O 1.07 7.46 1.27; H 1.71 6.89 1.76; O 4.44 4.13 2.52; H 3.50 3.83 2.52; O -0.13 5.25 1.28; H -0.77 4.60 1.72; O 6.76 4.05 1.27; H 7.01 4.91 1.72; O 9.54 3.34 1.65; H 9.73 2.50 2.14; O 3.66 6.58 1.63; H 3.97 5.76 2.11; O 10.06 0.77 2.54; H 9.09 0.55 2.52; O -2.05 9.79 1.63; H -1.56 10.60 1.92"}}, {"copies": 18, "per_nm²": 16.1, "mean_of_all_copies_eV": {"rev-vdW-DF2": -0.8, "r²SCAN+rVV10": -0.92, "optB88-vdW": -0.9, "RPBE": -0.34}, "in_rev-vdW-DF2": {"copies_by_their_bonds": {"O to 1 Si": 10, "O to 1 Co and 1 Si": 8}, "bonds_to_the_slab_Å": {"O–Co": "2.07 to 2.18", "O–Si": "1.66 to 1.75"}, "to_the_nearest_other_copy_Å": "2.44 to 2.61", "mean_bader_charge_e": -0.79, "work_function_eV": 4.46, "largest_move_of_a_slab_atom_Å": 1.61, "the_last_copy_is_bonded": "O to 1 Si", "the_last_copy's_wavenumbers_cm-1": "204 366 638 711 1098 3234", "structure_Å": "O 6.54 5.75 1.89; H 6.23 4.81 1.97; O -1.85 5.78 2.20; H -2.55 6.28 2.67; O 2.63 0.72 1.27; H 1.80 0.39 1.72; O 4.82 7.51 1.28; H 5.37 6.81 1.77; O 7.57 -0.04 1.71; H 8.20 0.62 2.15; O 5.42 3.39 1.57; H 5.33 2.47 1.93; O -1.98 1.60 2.58; H -1.20 1.03 2.71; O 2.63 7.28 2.65; H 2.51 8.25 2.70; O 3.63 -0.73 3.02; H 4.36 -1.25 3.42; O 5.22 0.79 1.47; H 6.12 0.41 1.78; O 2.01 3.18 1.56; H 2.45 2.33 1.82; O 0.47 5.69 0.98; H 0.74 5.15 1.75; O 11.55 -0.02 1.57; H 11.07 -0.86 1.83; O 8.34 3.59 1.23; H 8.75 4.38 1.72; O -0.51 3.37 1.28; H 0.37 3.04 1.64; O -3.40 7.57 1.08; H -4.07 8.28 1.19; O 3.50 5.30 1.14; H 3.91 4.78 1.85; O -0.01 7.57 2.68; H 0.95 7.34 2.79"}}, {"copies": 20, "per_nm²": 17.9, "mean_of_all_copies_eV": {"rev-vdW-DF2": -0.74, "r²SCAN+rVV10": -0.83, "optB88-vdW": -0.84, "RPBE": -0.25}, "in_rev-vdW-DF2": {"copies_by_their_bonds": {"O to 1 Si": 12, "O to 1 Co and 1 Si": 7, "O to 1 Co and 2 Si": 1}, "bonds_to_the_slab_Å": {"O–Co": "1.96 to 2.13", "O–Si": "1.66 to 2.18"}, "to_the_nearest_other_copy_Å": "2.42 to 2.60", "mean_bader_charge_e": -0.79, "work_function_eV": 3.94, "largest_move_of_a_slab_atom_Å": 1.44, "the_last_copy_is_bonded": "O to 1 Co and 1 Si", "the_last_copy's_wavenumbers_cm-1": "276 432 584 760 1106 3351", "structure_Å": "O 11.63 0.38 2.27; H 10.82 0.06 2.73; O 3.19 9.91 2.77; H 3.04 9.06 3.22; O 2.56 5.82 2.03; H 2.40 4.85 2.26; O -2.11 8.62 1.23; H -2.99 8.50 1.66; O 6.70 3.92 0.95; H 7.24 3.41 1.66; O 4.75 2.96 2.27; H 4.80 3.83 2.73; O 0.35 5.71 0.85; H 1.27 5.80 1.32; O -1.78 6.09 2.32; H -1.29 5.86 3.13; O 2.58 1.03 1.33; H 2.43 1.95 1.75; O -0.45 2.80 2.32; H -0.06 1.88 2.51; O 8.36 2.76 2.45; H 8.27 1.98 3.03; O 1.89 3.38 1.66; H 0.90 3.28 1.93; O 4.78 0.42 2.72; H 4.82 1.38 3.00; O 6.87 0.74 1.19; H 6.33 0.57 2.00; O -1.94 4.14 0.64; H -1.96 4.81 1.39; O 0.17 7.78 2.26; H -0.25 8.55 2.70; O 7.24 6.84 1.64; H 8.05 6.50 2.13; O 2.34 8.22 1.06; H 1.52 8.02 1.65; O 4.97 5.75 2.41; H 5.93 5.90 2.20; O 5.23 8.30 0.98; H 5.85 7.91 1.65"}}], "denser_layers": "With 21 copies DFT's relaxations left no such layer: two copies came within bonding distance (2 starts); one of the slab's atoms left its site (1 start). So the last row is where the search ended, and a real layer may saturate before or after it.", "unevenness": "In rev-vdW-DF2 these counts lie above patches of a thinner and a denser layer: 4 (0.69 eV a cell), 6 (0.79 eV a cell), 9 (0.34 eV a cell), 11 (0.98 eV a cell), 13 (0.48 eV a cell), 18 (0.85 eV a cell). Either the copies gather into islands, or the denser layer rebuilds the face, or the cell or the search missed a lower arrangement.", "whether_the_methods_agree_on_further_copies": {"margin_eV": 0.05, "on_each_member's_sign": {"agree": 2, "disagree": 0}, "on_each_pair's_order": {"agree": 1, "disagree": 0}}, "doubts": ["Some of these results are doubtful; see the notes after them."], "notes_on_the_results": {"doubts": ["With 6, 9, 11, 13, 15, 18, 20 in the cell, atoms of the slab move by up to 1.6 Å, which the listed structures don't show. So those energies include a lifting of atoms or a rebuilding of the face, which wasn't searched for itself. They can lie several eV a cell above the lowest, so no further copy's energy is listed between such a row and the next.", "With 6, 9, 11 in the cell, the slab's top atoms have slid sideways together, by up to 0.8 Å. Whether a thicker slab would do so wasn't tested."]}, "run_times": ["a search for a fragment's layers with the learned potential PET-MAD (152 atoms): 7,411 s on 16 vCPUs (AMD EPYC).", "anneals by molecular dynamics, and relaxations with a learned potential, and not DFT, 10 runs (110 to 150 atoms): 82 to 164 s each on one shared H100.", "relaxations with a learned potential, and not DFT, 10 runs (110 to 150 atoms): 1 to 4 s each on one shared H100.", "rev-vdW-DF2 relaxation of a slab in our DFT code, 40 runs (108 to 150 atoms): 32 to 772 s each on 16 vCPUs (AMD EPYC).", "rev-vdW-DF2 single point on a slab in our DFT code, with a search for lower electronic states, 11 runs (108 to 148 atoms): 19 to 468 s each on 16 vCPUs (AMD EPYC).", "r²SCAN+rVV10 single point on a slab in our DFT code, with a search for lower electronic states, 10 runs (108 to 148 atoms): 115 to 285 s each on 16 vCPUs (AMD EPYC).", "optB88-vdW single point on a slab in our DFT code, with a search for lower electronic states, 10 runs (108 to 148 atoms): 45 to 97 s each on 16 vCPUs (AMD EPYC).", "RPBE single point on a slab in our DFT code, with a search for lower electronic states, 10 runs (108 to 148 atoms): 34 to 67 s each on 16 vCPUs (AMD EPYC).", "rev-vdW-DF2 force constants of an adsorbate by finite differences in our DFT code, 9 runs (110 to 148 atoms): 188 to 293 s each on 16 vCPUs (AMD EPYC)."]}